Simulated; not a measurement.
{"formula": "Co2GeSi", "space_group": "P2_1", "property": "relaxed structure and formation energy", "method": {"name": "r²SCAN", "program": "dft", "known_error": "On alloys and other crystals with few anions or none in our tests, it missed measured formation enthalpies by 0.05 eV per atom and volumes by 1.5% on average. Its competing phases and elements may have used one too. Put on one zero, their energies agreed within 0.13 meV per atom in nine of ten, but about one magnetic run in fifty ended in another state."}, "notes": ["A learned potential took the relaxation's first steps, and DFT finished it. No distortion of lower symmetry was looked for, except any that an order of spins or orbitals brings, so the crystal may be unstable against one.", "The hull is built from a list of measured and predicted phases of these elements, in the same method. Most of those were relaxed by a learned potential and then loosely by DFT, which in a few left the potential's cell as it was.", "In our tests the cohesive energies of 22 transition metals missed by 0.4 eV per atom on average, and a compound carries its elements' errors in proportion.", "The states at the Fermi level are averaged over about 0.1 eV.", "A label such as Co1 counts that element's sites, in the structure's order.", "Our list of phases has no other structure of this formula, so none was compared.", "The relaxed crystal is itself among the listed phases, one from the Materials Project.", "r²SCAN puts the magnetic metals Cr, Fe and Co too low in energy beside many of their compounds, so one that has been made can seem unstable, most of all where that element is among its competing phases. In our tests, the formation energies of CoSb, Co₂P, Zr₂Co, HfCo₂, FeGe, FeSi and Cr₃Si lay about 0.1 to 0.2 eV per atom above measured ones, but those of Pt's alloys with Cr or Fe (CrPt₃, FePt, FePt₃ and Fe₃Pt) lay about as far below."], "values": {"formation_energy_eV_per_atom": -0.222, "energy_above_hull_meV_per_atom": 70, "cohesive_energy_eV_per_atom": 4.72, "band_gap_eV": 0.0, "states_at_fermi_level_per_eV_per_atom": 0.19, "unenhanced_sommerfeld_coefficient_mJ_per_K2_per_mol_of_atoms": 0.44, "density_g_per_cm3": 8.06, "volume_Å3_per_atom": 11.25, "magnetic_order": "none", "dimensions_of_bonding": 3, "is_polar": true, "nearest_neighbours_Å": {"Co–Si": 2.3, "Co–Ge": 2.34}, "neighbours": {"Co1": "3 Si (2 at 2.30 and 1 at 2.53 Å), 4 Ge at 2.34 to 2.51 Å and 6 Co at 2.71 to 2.79 Å", "Co2": "4 Si at 2.33 to 2.49 Å, 3 Ge (1 at 2.35, 1 at 2.39 and 1 at 2.46 Å) and 6 Co at 2.71 to 2.79 Å", "Ge": "7 Co at 2.34 to 2.51 Å, 4 Si (2 at 2.75 and 2 at 2.81 Å) and 2 Ge at 2.79 Å", "Si": "7 Co at 2.30 to 2.53 Å, 4 Ge (2 at 2.75 and 2 at 2.81 Å) and 2 Si at 2.75 Å"}, "lowest_mixture_of_other_formulas": [{"formula": "CoGe", "space_group": "Pnma", "share_of_atoms": 0.5, "formation_energy_eV_per_atom": -0.104, "structure_is_by_analogy": true}, {"formula": "CoSi", "space_group": "P2_13", "share_of_atoms": 0.5, "formation_energy_eV_per_atom": -0.479, "structure_is_from": "the Materials Project"}], "energy_above_that_mixture_meV_per_atom": 70}, "structure": {"cell": {"a": 4.477, "b": 4.479, "c": 4.49, "beta": 90.57}, "sites": [["Co", "2a", 0.1372, 0, 0.3854], ["Co", "2a", 0.3542, 0.2816, 0.8968], ["Ge", "2a", 0.3398, 0.4851, 0.4057], ["Si", "2a", 0.1556, 0.8008, 0.9129]], "relaxed_in": "r²SCAN", "before_relaxation": {"source": "a calculated one from the Materials Project", "space_group": "P2_1", "cell": {"a": 4.534, "b": 4.536, "c": 4.54, "beta": 90.72}, "sites": [["Co", "2a", 0.1356, 0, 0.3823], ["Co", "2a", 0.3564, 0.2789, 0.896], ["Ge", "2a", 0.3386, 0.4831, 0.4058], ["Si", "2a", 0.1563, 0.8007, 0.9124]]}}, "notes_on_the_results": {"notes": ["The formation energy is relative to ferromagnetic fcc Co (lower in r²SCAN than its usual form), diamond Ge and diamond Si.", "No lower state came from starting with parallel or opposed spins.", "It has no gap, as the valence and conduction bands overlap, by at least 0.24 eV."]}, "run_times": {"relaxation_and_ground_state": ["r²SCAN single point, 6 runs (8 atoms): from 15 s (360 k-points, light settings) to 38 s (360 k-points, spin-polarised, light settings) on 4 vCPUs (AMD EPYC), summing to 2.5 min.", "r²SCAN single point, 5 runs: from 15 s (8 atoms, 972 k-points) to 17 s (8 atoms, 360 k-points, spin-polarised, light settings) on 16 vCPUs (AMD EPYC), summing to 80 s.", "r²SCAN relaxation (8 atoms, 392 k-points, 6 steps): 15 s on 16 vCPUs (AMD EPYC).", "r²SCAN single point with band energies, 3 runs (8 atoms, 490 k-points): from 19 s (bands at 638 k-points) to 28 s (bands at 1,097 k-points) on 16 vCPUs (AMD EPYC), summing to 74 s.", "r²SCAN single point with band energies, 2 runs (8 atoms, 490 k-points): 20 s (bands at 10 k-points) and 23 s (bands at 9 k-points) on 4 vCPUs (AMD EPYC).", "Together these used 58 vCPU-minutes."]}}